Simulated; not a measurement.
{"formula": "Sr3ZnPtO6", "space_group": "R-3c", "property": "Bader charges", "method": {"name": "r²SCAN, with Bader's analysis of the density", "program": "our DFT code", "known_error": "In our tests on over 100 crystals, our DFT code's and VASP's mean charges of an element differed by 0.01 e in the median, and by about 0.3 e at most, in perchlorates, where our DFT code's match a calculation with all the electrons."}, "notes": ["A Bader charge is not an oxidation state: in a salt it's usually smaller, and in an alloy it also counts how the atoms share the space.", "Our own script averages the atoms' charges, and gives any maximum of the density on a bond between two like atoms of a non-metal or metalloid to those atoms.", "The values leave out spin–orbit coupling.", "The remaining notes are on the crystal's structure and ground state.", "In our tests on compounds of Rh, Ir, Pd, Pt or Au with oxygen or a halogen, the gap in r²SCAN was typically 30 to 50% narrower than HSE06's, which may itself be too wide."], "values": {"mean_charges_e": {"Sr": 1.6, "Zn": 1.26, "Pt": 1.45, "O": -1.25}, "mean_basin_volumes_Å3": {"Sr": 16.0, "Zn": 10.6, "Pt": 11.8, "O": 13.2}}, "structure": {"cell": {"a": 9.602, "c": 11.245}, "sites": [["Sr", "18e", 0.3644, 0, 0.25], ["Zn", "6a", 0, 0, 0.25], ["Pt", "6b", 0, 0, 0], ["O", "36f", 0.0202, 0.1727, 0.3861]], "relaxed_in": "r²SCAN", "starting_structure": "a measured one from the Crystallography Open Database"}, "ground_state": {"method": "r²SCAN", "program": "our DFT code", "energy_above_hull_meV_per_atom": 0, "magnetic_order": "none"}, "run_times": {"this_property": ["Our DFT code, r²SCAN single point with Bader charges (22 atoms, 128 k-points): 18 s on 4 vCPUs (AMD EPYC)."]}}